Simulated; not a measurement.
{"formula": "Ce2I3Cl3", "space_group": "P-6", "property": "magnetic ground state among collinear orders", "method": {"name": "r²SCAN+U (U = 1 eV on Ce)", "program": "dft", "known_error": "On oxides and halides of Ce and uranium we have tested it on only two measured magnets, which are too few to give its error."}, "notes": ["The moments are spins alone, and a site's is that within a sphere whose radius is about 0.4 of its atom's shortest bond.", "A label such as Ce1 counts that element's sites, in the structure's order.", "The values with spin–orbit coupling rest on a further run, with no atom moved and the spins started along c. All the others leave it out. A small change in Ce's spin doesn't show that the coupling matters little.", "In our tests on UO₂, CeO₂ and CeF₃, the gap in r²SCAN+U was about 1 to 3 eV too narrow (against the measured gaps in Chen and Kaltsoyannis, J. Phys. Chem. C 126, 11426, 2022; Lukens et al., Chemical Science, 2023; and Itoh et al., Journal of Luminescence, 2009).", "With spin–orbit coupling a gap in r²SCAN+U is usually too narrow, so it needn't be nearer the real one than the gap without."], "caution": "Some of these results are doubtful; see the notes after them.", "structure": {"cell": {"a": 8.19, "c": 4.427}, "sites": [["Ce", "1a", 0, 0, 0], ["Ce", "1d", "1/3", "2/3", 0.5], ["I", "3j", 0.0093, 0.4191, 0], ["Cl", "3k", 0.0095, 0.7681, 0.5]], "relaxed_in": "r²SCAN+U (U = 1 eV on Ce)", "starting_structure": "a calculated one from the Open Quantum Materials Database"}, "values": {"magnetic_order": "ferromagnetic", "kind_of_order_is_decided_in_this_method": false, "net_moment_μB_per_formula_unit": 2.0, "magnetisation_T": 0.091, "site_moments_μB": {"Ce1": 0.99, "Ce2": 1.01}, "with_spin_orbit": {"sizes_of_spin_moments_μB": {"Ce": 0.99}, "net_spin_moment_μB_per_formula_unit": 1.98}, "without_it_on_the_same_k_points": {"sizes_of_spin_moments_μB": {"Ce": 1.0}, "net_spin_moment_μB_per_formula_unit": 2.0}, "list_of_orders": [{"order": "spins opposed in all of the Ce1–Ce1 pairs at 4.43 Å, all of the Ce2–Ce2 pairs at 4.43 Å and half of the Ce1–Ce2 pairs at 5.22 Å", "energy_meV_per_magnetic_atom": -0.1}, {"order": "spins opposed in all of the Ce1–Ce1 pairs at 4.43 Å, none of the Ce2–Ce2 pairs at 4.43 Å and half of the Ce1–Ce2 pairs at 5.22 Å", "energy_meV_per_magnetic_atom": 0.0}, {"order": "spins opposed in none of the Ce1–Ce1 pairs at 4.43 Å, all of the Ce2–Ce2 pairs at 4.43 Å and half of the Ce1–Ce2 pairs at 5.22 Å", "energy_meV_per_magnetic_atom": 0.0}, {"order": "parallel spins", "energy_meV_per_magnetic_atom": 0}]}, "ground_state": {"method": "r²SCAN+U", "program": "dft", "energy_above_hull_meV_per_atom": 29}, "notes_on_the_results": {"notes": ["By their coarse meshes of k-points, the list's energies can be several meV off.", "The lowest orders that were compared lie within 1 meV per magnetic atom of each other, so in this method the crystal would order only below about 10 K, if at all, unless other pairs of spins couple more strongly.", "The magnetic order is undecided, since the lowest states are too close to rank with confidence. One of them has opposed spins and no net moment, and the values are for another.", "No state is clearly lower than this one, of those found from eight collinear starts. The list's distances and energies, per Ce, are from rougher runs with fewer k-points, on the structure relaxed from parallel spins. With the full k-points, and relaxed only where that promised a gain, the best other state lies 0.1 meV per Ce lower. That is so slight that parallel spins are shown by convention. The gap depends on the order: in r²SCAN+U and on the same k-points, another state, with opposed spins and no net moment, has a gap that is 0.12 eV wider. The list leaves out further states, from 0.0 up.", "The electrons with a U may settle in several states, and this is the lowest that a search found in this cell. The orbitals with a U have less symmetry than the starting structure, and the atoms were free to follow. The moment on Ce is the spin alone, without the orbital moment, which opposes the spin and is usually larger. A run that starts from free atoms' orbitals, with high parallel spins, ends instead in another insulating state. That lies 34 meV per atom above the lowest state that a search of the orbitals finds, with both on a starting guess that a learned potential had relaxed and DFT hadn't."]}}